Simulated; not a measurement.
{"formula": "Zn3BeO4", "space_group": "Pmn2_1", "property": "quasiparticle band gap", "method": {"name": "G₀W₀ from r²SCAN with the DFT code's correction for the incomplete basis and the self-energy's off-diagonal terms, without phonons or spin–orbit coupling, but for the values that name the coupling", "program": "The DFT code, with the basis correction and the off-diagonal terms from", "known_error": "In our tests on 8 compounds of Zn, G₀W₀ from r²SCAN with the basis correction and the self-energy's diagonal alone missed 4 measured band gaps by 0.3 eV on average (by 11% in the median) and by 0.6 at worst, and was too wide in 3 and too narrow in 1. It lay from 0.13 eV below to 1.20 eV above the 4 measured optical gaps, which excitons can lower, and differed from them by 18% in the median. Spin–orbit coupling was included in those tests. This record also has the off-diagonal terms, which usually narrow the gaps of Zn's oxides. With them and with spin–orbit coupling, in 3 compounds of Zn, G₀W₀ from r²SCAN missed 3 measured band gaps by 0.2 eV on average (by 9% in the median) and by 0.3 at worst, and was too wide in 2 and too narrow in 1."}, "notes": ["For the gap with spin–orbit coupling, each band edge is moved as the coupling moves it in r²SCAN.", "Excitons absorb light below this gap: by some tens of meV in a covalent semiconductor, by up to several tenths of an eV in an oxide, and by 1 to 4 eV where molecular ions or separate groups, such as NO₂⁻ or VO₄³⁻, hold them."], "caution": "The crystal's structure or ground state is in some doubt; see the notes after the results.", "values": {"band_gap_eV": 4.35, "gap_type": "direct", "valence_top_at": "Γ", "conduction_bottom_at": "Γ", "least_direct_gap_eV": 4.35, "numerical_error_eV": 0.25, "quasiparticle_weight_at_valence_top": 0.78, "quasiparticle_weight_at_conduction_bottom": 0.83, "gap_between_the_same_states_in_r²SCAN_eV": 2.21, "gap_between_the_same_states_with_bare_exchange_eV": 12.3, "band_gap_with_spin_orbit_eV": 4.35, "least_direct_gap_with_spin_orbit_eV": 4.35}, "structure": {"cell": {"a": 6.163, "b": 5.35, "c": 5.011}, "sites": [["Zn", "2a", 0, 0.1536, 0], ["Zn", "4b", 0.2476, 0.3283, 0.4979], ["Be", "2a", 0, 0.8273, 0.4966], ["O", "2a", 0, 0.1199, 0.6066], ["O", "2a", 0, 0.8229, 0.1689], ["O", "4b", 0.2231, 0.6817, 0.6047]], "relaxed_in": "r²SCAN", "starting_structure": "a calculated one from the Alexandria database"}, "ground_state": {"method": "r²SCAN", "program": "dft", "energy_above_hull_meV_per_atom": 23, "band_gap_eV": 2.22, "magnetic_order": "none"}, "notes_on_the_results": {"notes": ["On 32 k-points, with the screening and the empty bands cut off at 100 eV, G₀W₀'s gap is an unconverged 3.82 eV between the two states that form the edges with the basis correction, but before the bands mix. Extrapolating the mesh, from 16 and 32 points, changes that by +0.03 eV. The DFT code's own correction for the incomplete basis, taken from two further runs on that finer mesh, one without it and one with it and with the program's own choice of bands and screening cutoff, changes it by +0.62 eV. The self-energy's off-diagonal terms, which let the bands mix, are from one more run on that mesh, and change the gap by −0.12 eV. The numerical error is about ±0.25 eV, mostly from the basis. The basis's share of that error isn't measured for this crystal, but is taken as 40% of the correction, and at least 0.25 eV. That of the mixing isn't estimated, and is left out.", "Where r²SCAN mixes Zn's filled 3d levels into the valence top, the off-diagonal terms can undo part of that and raise the top, though no second code has checked by how much.", "The weights Z, the gaps between the same states and any remark on the bands' order are for the states before they mix.", "The compact d levels of Zn converge very slowly with the basis in GW, so where they form a band edge, the gap rests on the DFT code's correction for that basis, and may be off by a few tenths of an eV. Its accuracy isn't established for Zn, where the error may be larger.", "Spin–orbit coupling changes r²SCAN's gap by under 0.02 eV.", "The quasiparticle equation is linearised, but for the off-diagonal terms' effect, which is the difference between its roots with and without them. The weights Z are from the runs without the basis correction.", "The DFT code gives the quasiparticle levels and their correction for the basis, and our own scripts extrapolate them in k-points and interpolate them onto a denser mesh of k-points.", "The remaining notes are on the crystal's structure and ground state.", "Learned potentials relaxed some other structures of this formula and put them higher, and DFT didn't calculate them, so one may still be lower."]}, "run_times": {"this_property": ["G₀W₀@r²SCAN quasiparticle energies with their ground state, 2 runs (16 atoms, 437 bands, 100 eV screening cutoff): 25 s (16 k-points) and 52 s (32 k-points) on 4 vCPUs (AMD EPYC).", "r²SCAN single point with band energies (16 atoms, 72 k-points, bands at 7 k-points): 10 s on 4 vCPUs (AMD EPYC).", "G₀W₀@r²SCAN quasiparticle energies without the basis correction, with their ground state (16 atoms, 32 k-points, 437 bands, 100 eV screening cutoff): 3.0 min on 4 vCPUs (Intel Xeon).", "G₀W₀@r²SCAN quasiparticle energies with the basis correction, with their ground state (16 atoms, 32 k-points, 299 bands, 101 eV screening cutoff): 3.6 min on 4 vCPUs (Intel Xeon).", "G₀W₀@r²SCAN quasiparticle energies with the basis correction and off-diagonal terms, with their ground state (16 atoms, 32 k-points, 299 bands, 101 eV screening cutoff): 2.5 min on 4 vCPUs (Intel Xeon).", "r²SCAN+SOC single point with band energies (16 atoms, 72 k-points, with a search for the band edges over many further k-points): 10 s on 16 vCPUs (AMD EPYC).", "Together these used 45 vCPU-minutes."]}}